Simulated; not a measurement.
{"formula": "Tl2LaP2S7", "space_group": "C2/m", "property": "electric field gradients and quadrupole couplings", "method": {"name": "r²SCAN+rVV10", "program": "dft", "known_error": "In our tests on 74 crystals, 83 quadrupole couplings of various elements lay typically 10% from the measured ones, and within 25% four times in five, though small ones can be far off."}, "notes": ["The gradients are for atoms at rest. Vzz is the tensor's principal value of largest size. A coupling is the size of eQVzz/h, for the isotope's tabulated quadrupole moment Q (Stone, IAEA, INDC(NDS)-0833, 2021). A site's number counts its element's sites in the structure's order.", "Spin–orbit coupling is left out, which can move the gradients at and beside Tl. In our tests it moved some heavy elements' by next to nothing, and Bi's in Bi₂Se₃ by over half.", "We haven't compared a gradient at Tl1 and Tl2 with measurement, so the known error doesn't cover it.", "The remaining notes are on the crystal's structure and ground state.", "The gap in r²SCAN+rVV10 is typically 20 to 30% too narrow, by our tests."], "caution": "Some of these results are doubtful; see the notes after them.", "structure": {"cell": {"a": 20.618, "b": 6.639, "c": 9.272, "beta": 108.07}, "sites": [["Tl", "4i", 0.0096, 0, 0.252], ["Tl", "4i", 0.3154, 0, 0.6761], ["La", "4i", 0.3466, 0, 0.1628], ["P", "4i", 0.1645, 0, 0.0698], ["P", "4i", 0.4536, 0, 0.5349], ["S", "4i", 0.2133, 0, 0.906], ["S", "4i", 0.2324, 0, 0.2825], ["S", "4i", 0.4897, 0, 0.7618], ["S", "8j", 0.0994, 0.2504, 0.5592], ["S", "8j", 0.1028, 0.2451, 0.0417]], "relaxed_in": "r²SCAN+rVV10", "starting_structure": "a calculated one from the Materials Project"}, "values": {"sites": {"Tl1": {"Vzz_1e21_V_per_m2": 9.96, "asymmetry": 0.59}, "Tl2": {"Vzz_1e21_V_per_m2": 9.16, "asymmetry": 0.87}, "La": {"Vzz_1e21_V_per_m2": -11.5, "asymmetry": 0.75, "Vzz_axis": "at 37° to its shortest bond (to S)", "isotope": "139La", "quadrupole_coupling_size_MHz": 57.3, "highest_NQR_line_MHz": 11.5}, "P1": {"Vzz_1e21_V_per_m2": 1.18, "asymmetry": 0.12}, "P2": {"Vzz_1e21_V_per_m2": -0.96, "asymmetry": 0.91}, "S1": {"Vzz_1e21_V_per_m2": 16.8, "asymmetry": 0.03, "isotope": "33S", "quadrupole_coupling_size_MHz": 28.2, "highest_NQR_line_MHz": 14.1}, "S2": {"Vzz_1e21_V_per_m2": 17.4, "asymmetry": 0.07, "isotope": "33S", "quadrupole_coupling_size_MHz": 29.2, "highest_NQR_line_MHz": 14.6}, "S3": {"Vzz_1e21_V_per_m2": 16.7, "asymmetry": 0.21, "isotope": "33S", "quadrupole_coupling_size_MHz": 28.1, "highest_NQR_line_MHz": 14.1}, "S4": {"Vzz_1e21_V_per_m2": 16.7, "asymmetry": 0.15, "isotope": "33S", "quadrupole_coupling_size_MHz": 27.9, "highest_NQR_line_MHz": 14.0}, "S5": {"Vzz_1e21_V_per_m2": 16.6, "asymmetry": 0.01, "isotope": "33S", "quadrupole_coupling_size_MHz": 27.8, "highest_NQR_line_MHz": 13.9}}}, "ground_state": {"method": "r²SCAN+rVV10", "program": "dft", "energy_above_hull_meV_per_atom": 0, "magnetic_order": "none"}, "notes_on_the_results": {"notes": ["Where the asymmetry is near 1, Vzz's sign and axis say little."]}, "run_times": {"this_property": ["r²SCAN+rVV10 single point with electric field gradients (24 atoms, 64 k-points): 19 s on 16 vCPUs (AMD EPYC)."]}}